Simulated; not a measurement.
{"series": "A free film of polar orthorhombic (Pca2₁) HfO2 with (111) faces, 8 layers of cations thick, at its crystal's own lattice", "what_changes": "what cancels the polarisation's bound charge", "about": "These values are gathered from the members' own records, and the series may have further members that aren't given here. A pair of members is compared in the methods that have both. The methods disagree on it if two put it in opposite orders, each by more than any stated margin, and it's otherwise too close to tell if one is within that margin. Signs are counted likewise. A percentage is null where the mean size is within the margin. Agreement between methods doesn't show that they're right.", "quantities": [{"quantity": "the film's gap, in eV", "methods_and_checks": [{"for": ["nothing"], "about": "Single points, in VASP unless another code is named, on r²SCAN+rVV10 structures that the learned potential PET-MAD searched, at 0 K with static nuclei. One-shot HSE06 is HSE06's energy and levels on r²SCAN+rVV10's orbitals, without self-consistency. The crystals' ionisation energies in HSE06, one-shot or self-consistent, against 9 from photoemission on oxides and GaN: 7% off on average (our mark is 10%), and 3 are too large in size; the changes between them are 71% off (mark 50%), and 24 of 27 go the right way. This missed our marks. A search with twice the effort, from another seed, found a lower form, by over 0.02 J/m², in 0 of 40 bare films that keep their phase. The largest gain was 0.00 J/m², or 0% of their mean surface energy. The records give the forms so found, but a film with no such start may have missed as much. One-shot gaps are wider than self-consistent ones by 10% in TiO2, 32% in CeO2, and within 5% of them in our other compounds that had both."}, {"for": ["1 × (F⁻ added on the polarisation's positive face and O replaced by F on its negative one)"], "about": "Single points, in VASP unless another code is named, on r²SCAN+rVV10 structures that the learned potential PET-MAD searched, at 0 K with static nuclei. One-shot HSE06 is HSE06's energy and levels on r²SCAN+rVV10's orbitals, without self-consistency. The crystals' ionisation energies in HSE06, one-shot or self-consistent, against 9 from photoemission on oxides and GaN: 7% off on average (our mark is 10%), and 3 are too large in size; the changes between them are 71% off (mark 50%), and 24 of 27 go the right way. This missed our marks. A search with twice the effort, from another seed, found a lower form, by over 0.02 J/m², in 3 of 34 films with an ending or moved ions that keep their phase. The largest gain was 0.09 J/m², or 8% of their mean surface energy. The records give the forms so found, but a film with no such start may have missed as much. One-shot gaps are wider than self-consistent ones by 10% in TiO2, 32% in CeO2, and within 5% of them in our other compounds that had both."}, {"for": ["1 × (OH⁻ added on the polarisation's positive face and H⁺ added on its negative one)"], "about": "Single points, in VASP unless another code is named, on r²SCAN+rVV10 structures that the learned potential PET-MAD searched, at 0 K with static nuclei. One-shot HSE06 is HSE06's energy and levels on r²SCAN+rVV10's orbitals, without self-consistency. The crystals' ionisation energies in HSE06, one-shot or self-consistent, against 9 from photoemission on oxides and GaN: 7% off on average (our mark is 10%), and 3 are too large in size; the changes between them are 71% off (mark 50%), and 24 of 27 go the right way. This missed our marks. A search with twice the effort, from another seed, found a lower form, by over 0.02 J/m², in 3 of 34 films with an ending or moved ions that keep their phase. The largest gain was 0.09 J/m², or 8% of their mean surface energy. The records give the forms so found, but a film with no such start may have missed as much. With hydrogen on the faces, the levels depend on which of several nearly tied arrangements is lowest. In 33 of our first 94 watered films with several forms, those within 0.1 eV of each other differed by over 0.5 eV in the vacuum's step, and by up to 1.9 eV, or 30% of an ionisation energy. One-shot gaps are wider than self-consistent ones by 10% in TiO2, 32% in CeO2, and within 5% of them in our other compounds that had both."}], "members": [{"member": "nothing", "note": "Its faces have over 11 μC/cm² of uncancelled charge.", "r²SCAN+rVV10": 1.38, "one-shot HSE06": 2.55}, {"member": "1 × (F⁻ added on the polarisation's positive face and O replaced by F on its negative one)", "r²SCAN+rVV10": 4.47, "one-shot HSE06": 5.74}, {"member": "1 × (OH⁻ added on the polarisation's positive face and H⁺ added on its negative one)", "r²SCAN+rVV10": 4.26, "one-shot HSE06": 5.52}], "agreement": {"margin": 0.05, "one-shot HSE06 against r²SCAN+rVV10": {"on_each_member's_sign": {"agree": 3, "disagree": 0}, "on_each_pair's_order": {"agree": 3, "disagree": 0}, "mean_difference": 1.23, "mean_absolute_difference_as_percent_of_the_mean_size": 36.6, "mean_absolute_difference_in_changes_between_members_as_percent_of_their_mean_size": 3.2}}}, {"quantity": "the crystal's ionisation energy through the film's faces, as their mean, in eV", "methods_and_checks": [{"for": ["nothing"], "about": "Single points, in VASP unless another code is named, on r²SCAN+rVV10 structures that the learned potential PET-MAD searched, at 0 K with static nuclei. One-shot HSE06 is HSE06's energy and levels on r²SCAN+rVV10's orbitals, without self-consistency. The crystals' ionisation energies in HSE06, one-shot or self-consistent, against 9 from photoemission on oxides and GaN: 7% off on average (our mark is 10%), and 3 are too large in size; the changes between them are 71% off (mark 50%), and 24 of 27 go the right way. This missed our marks. A search with twice the effort, from another seed, found a lower form, by over 0.02 J/m², in 0 of 40 bare films that keep their phase. The largest gain was 0.00 J/m², or 0% of their mean surface energy. The records give the forms so found, but a film with no such start may have missed as much. One-shot gaps are wider than self-consistent ones by 10% in TiO2, 32% in CeO2, and within 5% of them in our other compounds that had both."}, {"for": ["1 × (F⁻ added on the polarisation's positive face and O replaced by F on its negative one)"], "about": "Single points, in VASP unless another code is named, on r²SCAN+rVV10 structures that the learned potential PET-MAD searched, at 0 K with static nuclei. One-shot HSE06 is HSE06's energy and levels on r²SCAN+rVV10's orbitals, without self-consistency. The crystals' ionisation energies in HSE06, one-shot or self-consistent, against 9 from photoemission on oxides and GaN: 7% off on average (our mark is 10%), and 3 are too large in size; the changes between them are 71% off (mark 50%), and 24 of 27 go the right way. This missed our marks. A search with twice the effort, from another seed, found a lower form, by over 0.02 J/m², in 3 of 34 films with an ending or moved ions that keep their phase. The largest gain was 0.09 J/m², or 8% of their mean surface energy. The records give the forms so found, but a film with no such start may have missed as much. One-shot gaps are wider than self-consistent ones by 10% in TiO2, 32% in CeO2, and within 5% of them in our other compounds that had both."}, {"for": ["1 × (OH⁻ added on the polarisation's positive face and H⁺ added on its negative one)"], "about": "Single points, in VASP unless another code is named, on r²SCAN+rVV10 structures that the learned potential PET-MAD searched, at 0 K with static nuclei. One-shot HSE06 is HSE06's energy and levels on r²SCAN+rVV10's orbitals, without self-consistency. The crystals' ionisation energies in HSE06, one-shot or self-consistent, against 9 from photoemission on oxides and GaN: 7% off on average (our mark is 10%), and 3 are too large in size; the changes between them are 71% off (mark 50%), and 24 of 27 go the right way. This missed our marks. A search with twice the effort, from another seed, found a lower form, by over 0.02 J/m², in 3 of 34 films with an ending or moved ions that keep their phase. The largest gain was 0.09 J/m², or 8% of their mean surface energy. The records give the forms so found, but a film with no such start may have missed as much. With hydrogen on the faces, the levels depend on which of several nearly tied arrangements is lowest. In 33 of our first 94 watered films with several forms, those within 0.1 eV of each other differed by over 0.5 eV in the vacuum's step, and by up to 1.9 eV, or 30% of an ionisation energy. One-shot gaps are wider than self-consistent ones by 10% in TiO2, 32% in CeO2, and within 5% of them in our other compounds that had both."}], "members": [{"member": "nothing", "note": "Its faces have over 11 μC/cm² of uncancelled charge."}, {"member": "1 × (F⁻ added on the polarisation's positive face and O replaced by F on its negative one)", "r²SCAN+rVV10": 7.61, "one-shot HSE06": 8.36}, {"member": "1 × (OH⁻ added on the polarisation's positive face and H⁺ added on its negative one)", "r²SCAN+rVV10": 6.77, "one-shot HSE06": 7.53}], "agreement": {"margin": 0.05, "one-shot HSE06 against r²SCAN+rVV10": {"on_each_member's_sign": {"agree": 2, "disagree": 0}, "on_each_pair's_order": {"agree": 1, "disagree": 0}, "mean_difference": 0.755, "mean_absolute_difference_as_percent_of_the_mean_size": 10.5, "mean_absolute_difference_in_changes_between_members_as_percent_of_their_mean_size": 1.2}}}, {"quantity": "the mean surface stress, in N/m", "methods_and_checks": [{"for": ["nothing"], "about": "Single points, in VASP unless another code is named, on r²SCAN+rVV10 structures that the learned potential PET-MAD searched, at 0 K with static nuclei. One-shot HSE06 is HSE06's energy and levels on r²SCAN+rVV10's orbitals, without self-consistency. It hasn't been checked against measurements. A search with twice the effort, from another seed, found a lower form, by over 0.02 J/m², in 0 of 40 bare films that keep their phase. The largest gain was 0.00 J/m², or 0% of their mean surface energy. The records give the forms so found, but a film with no such start may have missed as much."}, {"for": ["1 × (F⁻ added on the polarisation's positive face and O replaced by F on its negative one)", "1 × (OH⁻ added on the polarisation's positive face and H⁺ added on its negative one)"], "about": "Single points, in VASP unless another code is named, on r²SCAN+rVV10 structures that the learned potential PET-MAD searched, at 0 K with static nuclei. One-shot HSE06 is HSE06's energy and levels on r²SCAN+rVV10's orbitals, without self-consistency. It hasn't been checked against measurements. A search with twice the effort, from another seed, found a lower form, by over 0.02 J/m², in 3 of 34 films with an ending or moved ions that keep their phase. The largest gain was 0.09 J/m², or 8% of their mean surface energy. The records give the forms so found, but a film with no such start may have missed as much."}], "members": [{"member": "nothing", "note": "Its faces have over 11 μC/cm² of uncancelled charge."}, {"member": "1 × (F⁻ added on the polarisation's positive face and O replaced by F on its negative one)", "r²SCAN+rVV10": 3.86}, {"member": "1 × (OH⁻ added on the polarisation's positive face and H⁺ added on its negative one)", "r²SCAN+rVV10": 4.38}]}, {"quantity": "the vacuum's level beside the polarisation's negative face, over that beside its positive one, in eV", "methods_and_checks": [{"for": ["nothing"], "about": "Single points, in VASP unless another code is named, on r²SCAN+rVV10 structures that the learned potential PET-MAD searched, at 0 K with static nuclei. One-shot HSE06 is HSE06's energy and levels on r²SCAN+rVV10's orbitals, without self-consistency. It hasn't been checked against measurements. A search with twice the effort, from another seed, found a lower form, by over 0.02 J/m², in 0 of 40 bare films that keep their phase. The largest gain was 0.00 J/m², or 0% of their mean surface energy. The records give the forms so found, but a film with no such start may have missed as much."}, {"for": ["1 × (F⁻ added on the polarisation's positive face and O replaced by F on its negative one)"], "about": "Single points, in VASP unless another code is named, on r²SCAN+rVV10 structures that the learned potential PET-MAD searched, at 0 K with static nuclei. One-shot HSE06 is HSE06's energy and levels on r²SCAN+rVV10's orbitals, without self-consistency. It hasn't been checked against measurements. A search with twice the effort, from another seed, found a lower form, by over 0.02 J/m², in 3 of 34 films with an ending or moved ions that keep their phase. The largest gain was 0.09 J/m², or 8% of their mean surface energy. The records give the forms so found, but a film with no such start may have missed as much."}, {"for": ["1 × (OH⁻ added on the polarisation's positive face and H⁺ added on its negative one)"], "about": "Single points, in VASP unless another code is named, on r²SCAN+rVV10 structures that the learned potential PET-MAD searched, at 0 K with static nuclei. One-shot HSE06 is HSE06's energy and levels on r²SCAN+rVV10's orbitals, without self-consistency. It hasn't been checked against measurements. A search with twice the effort, from another seed, found a lower form, by over 0.02 J/m², in 3 of 34 films with an ending or moved ions that keep their phase. The largest gain was 0.09 J/m², or 8% of their mean surface energy. The records give the forms so found, but a film with no such start may have missed as much. With hydrogen on the faces, the levels depend on which of several nearly tied arrangements is lowest. In 33 of our first 94 watered films with several forms, those within 0.1 eV of each other differed by over 0.5 eV in the vacuum's step, and by up to 1.9 eV, or 30% of an ionisation energy."}], "members": [{"member": "nothing", "note": "Its faces have over 11 μC/cm² of uncancelled charge.", "r²SCAN+rVV10": 3.68, "r²SCAN": 3.68, "PBEsol": 3.34, "LDA": 3.32}, {"member": "1 × (F⁻ added on the polarisation's positive face and O replaced by F on its negative one)", "r²SCAN+rVV10": -0.85, "r²SCAN": -0.86, "PBEsol": -0.76, "LDA": -0.73}, {"member": "1 × (OH⁻ added on the polarisation's positive face and H⁺ added on its negative one)", "r²SCAN+rVV10": -0.7, "r²SCAN": -0.7, "PBEsol": -0.65, "LDA": -0.62}], "agreement": {"margin": 0.05, "all methods": {"on_each_member's_sign": {"agree": 3, "disagree": 0}, "on_each_pair's_order": {"agree": 3, "disagree": 0}}, "r²SCAN against r²SCAN+rVV10": {"on_each_member's_sign": {"agree": 3, "disagree": 0}, "on_each_pair's_order": {"agree": 3, "disagree": 0}, "mean_difference": -0.00333, "mean_absolute_difference_as_percent_of_the_mean_size": 0.2, "mean_absolute_difference_in_changes_between_members_as_percent_of_their_mean_size": 0.2}, "PBEsol against r²SCAN+rVV10": {"on_each_member's_sign": {"agree": 3, "disagree": 0}, "on_each_pair's_order": {"agree": 3, "disagree": 0}, "mean_difference": -0.0667, "mean_absolute_difference_as_percent_of_the_mean_size": 9.2, "mean_absolute_difference_in_changes_between_members_as_percent_of_their_mean_size": 9.5}, "LDA against r²SCAN+rVV10": {"on_each_member's_sign": {"agree": 3, "disagree": 0}, "on_each_pair's_order": {"agree": 3, "disagree": 0}, "mean_difference": -0.0533, "mean_absolute_difference_as_percent_of_the_mean_size": 10.7, "mean_absolute_difference_in_changes_between_members_as_percent_of_their_mean_size": 10.6}}}, {"quantity": "the polar shift in the film's middle, as a percentage of the crystal's", "methods_and_checks": [{"for": ["nothing"], "about": "Single points, in VASP unless another code is named, on r²SCAN+rVV10 structures that the learned potential PET-MAD searched, at 0 K with static nuclei. One-shot HSE06 is HSE06's energy and levels on r²SCAN+rVV10's orbitals, without self-consistency. It hasn't been checked against measurements. A search with twice the effort, from another seed, found a lower form, by over 0.02 J/m², in 0 of 40 bare films that keep their phase. The largest gain was 0.00 J/m², or 0% of their mean surface energy. The records give the forms so found, but a film with no such start may have missed as much."}, {"for": ["1 × (F⁻ added on the polarisation's positive face and O replaced by F on its negative one)"], "about": "Single points, in VASP unless another code is named, on r²SCAN+rVV10 structures that the learned potential PET-MAD searched, at 0 K with static nuclei. One-shot HSE06 is HSE06's energy and levels on r²SCAN+rVV10's orbitals, without self-consistency. It hasn't been checked against measurements. A search with twice the effort, from another seed, found a lower form, by over 0.02 J/m², in 3 of 34 films with an ending or moved ions that keep their phase. The largest gain was 0.09 J/m², or 8% of their mean surface energy. The records give the forms so found, but a film with no such start may have missed as much."}, {"for": ["1 × (OH⁻ added on the polarisation's positive face and H⁺ added on its negative one)"], "about": "Single points, in VASP unless another code is named, on r²SCAN+rVV10 structures that the learned potential PET-MAD searched, at 0 K with static nuclei. One-shot HSE06 is HSE06's energy and levels on r²SCAN+rVV10's orbitals, without self-consistency. It hasn't been checked against measurements. A search with twice the effort, from another seed, found a lower form, by over 0.02 J/m², in 3 of 34 films with an ending or moved ions that keep their phase. The largest gain was 0.09 J/m², or 8% of their mean surface energy. The records give the forms so found, but a film with no such start may have missed as much. With hydrogen on the faces, the levels depend on which of several nearly tied arrangements is lowest. In 33 of our first 94 watered films with several forms, those within 0.1 eV of each other differed by over 0.5 eV in the vacuum's step, and by up to 1.9 eV, or 30% of an ionisation energy."}], "members": [{"member": "nothing", "note": "Its faces have over 11 μC/cm² of uncancelled charge.", "r²SCAN+rVV10": 74.0}, {"member": "1 × (F⁻ added on the polarisation's positive face and O replaced by F on its negative one)", "r²SCAN+rVV10": 103.0}, {"member": "1 × (OH⁻ added on the polarisation's positive face and H⁺ added on its negative one)", "r²SCAN+rVV10": 103.0}]}]}